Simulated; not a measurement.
{"formula": "CuSn", "space_group": "P6_3/mmc", "property": "phonon-limited electrical resistivity", "method": {"name": "Harmonic phonons and their coupling to the electrons by linear response in PBEsol, with spin–orbit coupling, and then the Boltzmann equation, whose result our own script scales to the converged plasma energy", "program": "dft", "known_error": "In our tests on 16 heavy metals it gave 0.6 to 1.3 times the measured resistivities, and typically 0.85 times."}, "notes": ["The mesh of phonons stands for a supercell 12 Å wide. The electrons' smearing of 0.4 eV, with which the phonons were calculated, can hide a weak charge-density wave. For the sums over the Fermi surface, the phonons and their coupling were interpolated onto a much denser mesh.", "The resistivity that is given without an axis is the inverse of the conductivity's mean over directions, the mean free path is a mean too, and the plasma energy a root mean square.", "The wire is a square one along the best of three directions at right angles, whose walls scatter every electron diffusely. Wires in other directions may differ: in our two tests on cubic metals, they gave up to 7% more in NiAl, and about twice as much in ReO₃.", "In our tests on 19 superconductors, which were without spin–orbit coupling, λ in PBEsol missed the value inferred from experiment by a factor of 1.4 on average.", "It's in PBEsol since we don't run r²SCAN's linear response with spin–orbit coupling.", "The remaining notes are on the crystal's structure and ground state.", "r²SCAN puts grey tin, the reference for Sn, about 0.1 eV per atom too far below white tin, the metal (against the real difference in Mehl et al., arXiv:2010.07168). So a metal's formation energy can be about 0.1 eV too high for each Sn atom, as our fit to measured intermetallics also finds, with a wide scatter. That changes its energy above the hull only where elemental Sn is a competing phase."], "caution": "Some of these results are doubtful; see the notes after them.", "structure": {"cell": {"a": 4.135, "c": 5.021}, "sites": [["Cu", "2a", 0, 0, 0], ["Sn", "2c", "1/3", "2/3", 0.25]], "relaxed_in": "r²SCAN", "starting_structure": "a calculated one from the Materials Project"}, "values": {"resistivity_300K_microohm_cm": 5.6, "resistivity_by_axis_300K_microohm_cm": {"a": 5.1, "c": 6.9}, "resistivity_rise_300K_percent_per_K": 0.35, "resistivity_77K_microohm_cm": 1.1, "resistivity_of_8nm_wire_along_best_of_three_axes_300K_microohm_cm": 16, "current_weighted_mean_free_path_300K_nm": 17, "drude_lifetime_300K_fs": 13, "electronic_thermal_conductivity_by_wiedemann_franz_300K_W_per_m_K": 130, "plasma_energy_eV": 8.1, "plasma_energy_by_axis_eV": {"a": 8.4, "c": 7.5}, "root_mean_square_fermi_speed_1e6_m_per_s": 1.2, "states_of_both_spins_at_fermi_level_per_eV_per_atom": 0.32, "electron_phonon_coupling_lambda": 0.32, "transport_electron_phonon_coupling": 0.33, "phonon_energy_below_which_half_of_the_transport_coupling_lies_meV": 12, "phonon_energy_below_which_half_of_the_resistivity_at_77K_lies_meV": 10}, "ground_state": {"method": "r²SCAN", "program": "dft", "energy_above_hull_meV_per_atom": 11, "magnetic_order": "none"}, "notes_on_the_results": {"notes": ["The values aren't for the structure given, but for the one to which it relaxes again in PBEsol without spin–orbit coupling, where its volume is 1.7% smaller.", "In μΩ cm, the resistivity is 1207 times the transport coupling, λ_tr, over the square of the plasma energy in eV, times 0.98 for how fully 300 K excites the phonons, and times 0.97 for the rest: the current favours the states that scatter least, and the bands change within kT of the Fermi level. The rise with temperature and the value at 77 K are by Ziman's formula, which at 77 K lay 10 to 80% above the full Boltzmann equation in our tests.", "The mean free path isn't scaled to the converged plasma energy, and its convergence with the mesh for the Fermi surface wasn't checked. With an eighth of the points on the mesh for the Fermi surface, the resistivity comes out within 1%, and the wire's differs by under 1%. The full mesh's density of states is within 3% of the converged one. The phonons' own mesh wasn't refined. The phonons were calculated directly at none of the wavevectors that would double the primitive cell, so an instability there could be missed."]}, "run_times": {"this_property": ["PBEsol single point (4 atoms, 180 k-points): 6 s on 4 vCPUs (Intel Xeon Platinum 8488C).", "PBEsol relaxation, 2 runs (4 atoms, 5 steps): 5 s (648 k-points) and 12 s (3,584 k-points) on 4 vCPUs (AMD EPYC 9R45).", "PBEsol+SOC DFPT electron–phonon coupling with its ground state, Boltzmann resistivity and Eliashberg equations (4 atoms, 9×9×9 k-mesh, 3×3×3 q-mesh, 20×20×20 fine k- and q-mesh): 19 min on 60 vCPUs (Intel Xeon).", "Together these used 19 vCPU-hours."]}}